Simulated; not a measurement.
{"formula": "LaMoO4", "space_group": "C2/c", "property": "Bader charges", "method": {"name": "r²SCAN+U (U = 2.7 eV on Mo), with Bader's analysis of the density", "program": "our DFT code", "known_error": "In our tests on over 100 crystals, our DFT code's and VASP's mean charges of an element differed by 0.01 e in the median, and by about 0.3 e at most, in perchlorates, where our DFT code's match a calculation with all the electrons."}, "notes": ["Sites are numbered by element in the order of the structure's list, and are given only where an element's atoms differ by 0.05 e or more.", "A Bader charge is not an oxidation state: in a salt it's usually smaller, and in an alloy it also counts how the atoms share the space.", "Our own script averages the atoms' charges, and gives any maximum of the density on a bond between two like atoms of a non-metal or metalloid to those atoms.", "The remaining notes are on the crystal's structure and ground state.", "The gap in r²SCAN+U may be too narrow, but a U on Mo or W can also open a gap in a crystal that is really a metal.", "r²SCAN+U can choose the wrong magnetic order, or give one to a crystal that really has none.", "A U can give moments to a compound with one d electron that really has none, as it does the metal SrVO₃, and VO₂, whose ions really pair."], "caution": "The crystal's structure or ground state is in some doubt; see the notes after the results.", "structure": {"cell": {"a": 7.212, "b": 11.55, "c": 5.153, "beta": 129.7}, "sites": [["La", "4e", 0, 0.1333, 0.25], ["Mo", "4e", 0, 0.5966, 0.25], ["O", "8f", 0.1382, 0.2985, 0.6447], ["O", "8f", 0.2297, 0.4655, 0.187]], "relaxed_in": "r²SCAN+U (U = 2.7 eV on Mo)", "starting_structure": "a calculated one from the Alexandria database"}, "values": {"mean_charges_e": {"La": 2.24, "Mo": 2.58, "O": -1.2}, "charges_of_unlike_sites_e": {"O1": -1.18, "O2": -1.23}, "mean_basin_volumes_Å3": {"La": 17.7, "Mo": 10.3, "O": 13.6}}, "ground_state": {"method": "r²SCAN+U", "program": "our DFT code", "energy_above_hull_meV_per_atom": 10, "magnetic_order": "antiferromagnetic"}, "notes_on_the_results": {"notes": ["The remaining notes are on the crystal's structure and ground state.", "Learned potentials relaxed some other structures of this formula and put them higher, and DFT didn't calculate them, so one may still be lower.", "A U works against bonds between atoms of Mo or W, and favours moments in their place: in our tests with r²SCAN, it removed the pairs of MoO₂'s measured structure, and took the real La₂Mo₂O₇ from 9 to 67 meV per atom above the hull. Here such atoms have moments and lie near enough to bond, so those moments, the structure and any gap may be false, and the crystal may seem more stable than it is."]}, "run_times": {"this_property": ["Our DFT code, r²SCAN+U single point with Bader charges (24 atoms, 120 k-points, spin-polarised): 74 s on 16 vCPUs (AMD EPYC)."]}}